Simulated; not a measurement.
{"formula": "Bi2TeSe2", "space_group": "R3m", "property": "quasiparticle band gap", "method": {"name": "G₀W₀ from r²SCAN, without phonons or spin–orbit coupling", "program": "dft", "known_error": "In our tests on nine simple compounds of Tl, Pb or Bi, G₀W₀ from r²SCAN was 0.7 eV too wide on average without spin–orbit coupling."}, "notes": ["Spin–orbit coupling on Bi and Te can narrow the gap by tenths of an eV or more where their p or d states form a band edge, above all a degenerate one.", "The DFT code gives the quasiparticle levels, and our own scripts extrapolate them in plane waves and k-points and interpolate them onto a denser mesh of k-points.", "The remaining notes are on the crystal's structure and ground state.", "The ground state's two gaps alone don't show whether spin–orbit coupling has inverted the bands."], "caution": "Some of these results are doubtful; see the notes after them.", "values": {"band_gap_eV": 0.83, "gap_type": "direct", "valence_top_at": "Γ", "conduction_bottom_at": "Γ", "least_direct_gap_eV": 0.83, "numerical_error_eV": 0.06, "quasiparticle_weight_at_valence_top": 0.76, "quasiparticle_weight_at_conduction_bottom": 0.79, "gap_between_the_same_states_in_r²SCAN_eV": 0.65, "gap_between_the_same_states_with_bare_exchange_eV": 4.3, "band_gap_with_spin_orbit_eV": null}, "measured": ["Measured on Bi2TeSe2 (alloy, R-3m): band gap 0.25 eV (ARPES at 10-80 K)."], "structure": {"cell": {"a": 4.223, "c": 30.063}, "sites": [["Bi", "3a", 0, 0, 0], ["Bi", "3a", 0, 0, 0.2074], ["Te", "3a", 0, 0, 0.3927], ["Se", "3a", 0, 0, 0.6028], ["Se", "3a", 0, 0, 0.8235]], "relaxed_in": "r²SCAN+rVV10", "starting_structure": "a calculated one from the Materials Project"}, "ground_state": {"method": "r²SCAN+rVV10", "program": "dft", "energy_above_hull_meV_per_atom": 1, "band_gap_eV": 0.63, "band_gap_with_spin_orbit_eV": 0.08, "magnetic_order": "none"}, "notes_on_the_results": {"notes": ["G₀W₀ starts from r²SCAN without rVV10, whose gap on this structure is 0.65 eV.", "On 100 k-points, with the screening and the empty bands cut off at 100 eV, G₀W₀'s gap is an unconverged 0.75 eV. Extrapolating the mesh, from 50 and 100 points, changes that by −0.01 eV. Extrapolating the basis, by runs with harder PAW files and cutoffs of up to 260 eV on a coarser mesh, and by a remainder that is fitted to higher cutoffs in small cells, changes it by +0.09 eV. The numerical error is about ±0.06 eV, mostly from the basis.", "The gap with spin–orbit coupling isn't given as a value. The coupling leaves r²SCAN with a least direct gap of 0.08 eV, too narrow to rule out an inversion of the bands. Adding its shifts all the same would leave 0.26 eV, which may be far out. If the bands are inverted, the shifts go to the wrong states, and that figure is too wide by about twice r²SCAN's inverted gap.", "The remaining notes are on the crystal's structure and ground state.", "Learned potentials relaxed some other structures of this formula and put them higher, and DFT didn't calculate them, so one may still be lower."]}, "run_times": {"this_property": ["G₀W₀@r²SCAN quasiparticle energies with their ground state, 5 runs (5 atoms): from 6 s (4 k-points, 390 bands, 100 eV screening cutoff) to 45 s (4 k-points, 1,521 bands, 260 eV screening cutoff) on 4 vCPUs (AMD EPYC), summing to 1.7 min.", "G₀W₀@r²SCAN quasiparticle energies with their ground state (5 atoms, 100 k-points, 390 bands, 100 eV screening cutoff): 21 s on 16 vCPUs (AMD EPYC).", "r²SCAN+rVV10 single point with band energies, 2 runs (5 atoms, 169 k-points): 7 s (bands at 16 k-points) and 8 s (bands at 2 k-points) on 4 vCPUs (AMD EPYC).", "r²SCAN single point, 2 runs (5 atoms): 6 s (100 k-points) and 9 s (338 k-points) on 4 vCPUs (AMD EPYC).", "r²SCAN single point with band energies, 4 runs (5 atoms): from 6 s (169 k-points, bands at 2 k-points) to 17 s (169 k-points, bands at 88 k-points) on 4 vCPUs (AMD EPYC), summing to 37 s.", "r²SCAN+SOC single point with band energies (5 atoms, 100 k-points, with a search for the band edges over many further k-points): 18 s on 16 vCPUs (AMD EPYC).", "r²SCAN+SOC single point with band energies (5 atoms, 100 k-points, bands at 7 k-points): 14 s on 4 vCPUs (AMD EPYC).", "Together these used 23 vCPU-minutes."]}}